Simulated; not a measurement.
{"formula": "Mg2Ni3Si", "space_group": "R-3m", "property": "electron–phonon coupling and superconductivity", "method": {"name": "Harmonic phonons and their coupling to the electrons by linear response in r²SCAN, without spin–orbit coupling, and then the isotropic Eliashberg equations, with an assumed μ* of 0.13, the conventional value (arXiv:cond-mat/9604124), which we take at the phonons' root mean square energy", "program": "dft", "known_error": "In our tests on 39 superconductors it gave 0.3 to 5.5 times the measured transition temperature, and typically 1.3 times, on 20 its λ was typically 1.5 times the value inferred from experiment, and a few metals that hardly superconduct, or don't, got transitions of up to 12 K."}, "notes": ["The mesh of phonons stands for a supercell 14 Å wide. The electrons' smearing of 0.4 eV, with which the phonons were calculated, can hide a weak charge-density wave. For the sums over the Fermi surface, the phonons and their coupling were interpolated onto a much denser mesh.", "A transition temperature of zero means that none was found down to 0.1 K."], "caution": "Some of these results are doubtful; see the notes after them.", "structure": {"cell": {"a": 4.949, "c": 10.97}, "sites": [["Mg", "6c", 0, 0, 0.3746], ["Ni", "9d", 0.5, 0, 0.5], ["Si", "3a", 0, 0, 0]], "relaxed_in": "r²SCAN", "starting_structure": "a calculated one from the Materials Project"}, "values": {"electron_phonon_coupling_lambda": 0.16, "lambda_by_the_element_that_moves": {"Mg": 0.04, "Ni": 0.1, "Si": 0.02}, "three_lowest_branches_share_of_lambda_percent": 26, "most_strongly_coupled_share_of_the_zone_that_gives_half_of_lambda_percent": 43, "superconducting_temperature_K": 0.0, "superconducting_temperature_at_other_mu_star_K": {"0.10": 0, "0.16": 0}, "superconducting_temperature_anisotropic_K": 0.0, "sommerfeld_coefficient_with_phonon_enhancement_mJ_per_K2_per_mol_of_formula_units": 6.2, "states_of_both_spins_at_fermi_level_per_eV_per_atom": 0.38, "plasma_energy_eV": 3.8, "root_mean_square_fermi_speed_1e6_m_per_s": 0.43, "coupling_weighted_logarithmic_mean_phonon_energy_meV": 23, "coupling_weighted_root_mean_square_phonon_energy_meV": 27, "lambda_times_mean_square_phonon_energy_meV2": 110, "phonon_energy_below_which_half_of_lambda_lies_meV": 22, "highest_phonon_energy_meV": 53}, "ground_state": {"method": "r²SCAN", "program": "dft", "energy_above_hull_meV_per_atom": 0, "magnetic_order": "none"}, "notes_on_the_results": {"notes": ["With an eighth of the points on the mesh for the Fermi surface, λ comes out 12% lower. That is usually mostly the coarser mesh's own error, and no error bar. The full mesh's density of states is within 3% of the converged one. The phonons' own mesh wasn't refined. The phonons were calculated directly at none of the wavevectors that would double the primitive cell, so an instability there could be missed."]}, "run_times": {"this_property": ["r²SCAN single point, 2 runs (6 atoms): 5 s (5×5×5 k-mesh) and 14 s (11×11×11 k-mesh) on 4 vCPUs (AMD EPYC).", "r²SCAN relaxation (6 atoms, 8×8×8 k-mesh, 4 steps): 10 s on 4 vCPUs (AMD EPYC).", "r²SCAN DFPT electron–phonon coupling with its ground state, Boltzmann resistivity and Eliashberg equations (6 atoms, 6×6×6 k-mesh, 3×3×3 q-mesh, 18×18×18 fine k- and q-mesh): 48 min on 60 vCPUs (Intel Xeon).", "Together these used 48 vCPU-hours."]}}